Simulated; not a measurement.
{"property": "energy of a planar fault", "host": "InAs", "host_structure": "zinc-blende", "fault": "intrinsic stacking fault on (1 1 1)", "series": ["The intrinsic stacking fault on (1 1 1) in zinc-blende crystals", "Planar faults in zinc-blende InAs"], "definition": "The energy is the excess over the perfect crystal, for each unit of the fault's area.", "method": "r²SCAN, with plane waves and PAW, in a periodic cell of 28 atoms with no vacuum, and one fault in its 49 Å. The stacking defines the structure, so none was searched for. The atoms and the cell relaxed along the normal, keeping the threefold symmetry. The plane waves faded out smoothly about a cutoff of 390 eV, with Gaussian smearing of 0.01 eV, and energies are taken to zero width. It was relaxed on 6×6×1 k-points, and its energy is on 11×11×1. The DFT code's search for lower electronic states ran on each final structure, and included magnetic ones. HSE06, PBEsol and LDA repeated it as single points on r²SCAN's structures, at 300, 300 and 300 eV. The structures were scaled by 0.996 for PBEsol and 0.986 for LDA, which brings the pure host to that functional's own volume. HSE06 took the coarser mesh, and its energies add r²SCAN's change from that to the finer one. TASK gave band edges alone. There is no spin–orbit coupling, and no vibration or temperature. Neighbours are listed out to 3.23 Å, or to 1.22 times the nearest one's distance if that is more.", "known_errors": "Against measured intrinsic, I2 and single Shockley faults in 20 semiconductors, the median error was 10% (6 mJ/m²) in r²SCAN, 11% in HSE06, 18% in PBEsol and 29% in LDA. r²SCAN missed by a factor of 1.7 to 4.6 in ZnO, where it was low, and in GaN, InN, BeO, ZnS and ZnSe, where it was high. Other stackings' energies weren't checked. Cells half as long again moved 14 faults' energies by 1.2 mJ/m² (0.5%) on average, and at most by 9 (2.5%).", "doubts": ["Some of these results are doubtful; see the notes after them."], "fault_energy_mJ_per_m2": {"r2SCAN": 29.8, "HSE06": 26.8, "PBEsol": 32.0, "LDA": 35.5}, "agreement": "The methods agree on the sign. They span 8.7, or 28% of their mean size.", "band_edges": {"about": "These are one-electron levels of the repeated cell, with no exciton. Each shift is from the perfect crystal's edge, aligned by the atoms' potentials midway between faults, and a narrowing over the gap means that the bands overlap. r²SCAN looked for the edges at the crystal's valleys and along lines of the plane's zone, and the other functionals took its best k-points, which are in the cell's first two reciprocal vectors. A share is a level's within 4 Å of a fault's middle, where 21% of the atoms lie. A level that the fault binds weakly or repels depends on the faults' spacing, and on the field that their steps of potential leave between them. A shift away from the gap comes from the repetition, and a lone fault has none. Against 12 measured falls of an exciton's energy at stacking faults, HSE06's narrowing had a median error of 23% (0.03 eV). It was within 15% for six of seven faults in 4H-SiC and 78% too large for the (4,1) fault, and 31 to 52% too small in GaN, ZnO and GaAs. Other boundaries' levels weren't checked. Cells half as long again moved five narrowings by 0.02 eV (14%) on average, and more than doubled 3C-SiC's, which is polar.", "HSE06": {"perfect_gap_eV": 0.344, "narrowing_eV": -0.011, "last_filled_level": {"shift_eV": 0.0, "share_near_a_fault": 0.35, "k_in_the_plane": [0.0, 0.0]}, "first_empty_level": {"shift_eV": 0.011, "share_near_a_fault": 0.2, "k_in_the_plane": [0.0, 0.0]}}, "r2SCAN": {"perfect_gap_eV": 0.087, "narrowing_eV": -0.003, "last_filled_level": {"shift_eV": 0.009, "share_near_a_fault": 0.35, "k_in_the_plane": [0.0, 0.0]}, "first_empty_level": {"shift_eV": 0.012, "share_near_a_fault": 0.2, "k_in_the_plane": [0.0, 0.0]}}, "TASK": {"perfect_gap_eV": 0.678, "narrowing_eV": -0.005, "last_filled_level": {"shift_eV": 0.008, "share_near_a_fault": 0.32, "k_in_the_plane": [0.0, 0.0]}, "first_empty_level": {"shift_eV": 0.012, "share_near_a_fault": 0.19, "k_in_the_plane": [0.0, 0.0]}}, "agreement_on_the_narrowing": "A method is within 0.01 of zero, so the sign is unsure. They span 0.008, or 126% of their mean size."}, "rise_in_an_electron's_potential_energy_across_the_fault_towards_the_cation_face_eV": {"r2SCAN": 0.024, "HSE06": 0.027, "PBEsol": 0.018, "LDA": 0.014}, "at_the_fault_r2SCAN": {"energy_for_each_cell_of_the_plane_meV": 30.1, "area_of_that_cell_ang2": 16.16, "on_the_coarser_mesh_mJ_per_m2": 28.7, "expansion_along_the_normal_ang": 0.014, "before_relaxing_mJ_per_m2": 30.3, "layers_by_cubic_or_hexagonal_stacking": "cccccchhcccccc", "nearest_inequivalent_atoms": [{"element": "As", "height_ang": -3.98, "stacking": "cubic", "neighbours_ang": "4 In at 2.647", "bader_charge_e": -0.85}, {"element": "In", "height_ang": -3.1, "stacking": "hexagonal", "neighbours_ang": "3 As at 2.647, 1 As at 2.653", "bader_charge_e": 0.85}, {"element": "As", "height_ang": -0.44, "stacking": "hexagonal", "neighbours_ang": "3 In at 2.647, 1 In at 2.653", "bader_charge_e": -0.86}, {"element": "In", "height_ang": 0.44, "stacking": "hexagonal", "neighbours_ang": "3 As at 2.647, 1 As at 2.653", "bader_charge_e": 0.85}, {"element": "As", "height_ang": 3.1, "stacking": "hexagonal", "neighbours_ang": "3 In at 2.645, 1 In at 2.653", "bader_charge_e": -0.85}, {"element": "In", "height_ang": 3.98, "stacking": "cubic", "neighbours_ang": "4 As at 2.645", "bader_charge_e": 0.85}]}, "perfect_crystal_r2SCAN": {"space_group": "F-43m (216)", "unstrained_cell_to_which_the_indices_refer": {"a_ang": 6.109, "b_ang": 6.109, "c_ang": 6.109, "alpha": 90.0, "beta": 90.0, "gamma": 90.0}, "bulk_modulus_at_fixed_shape_and_sites_GPa": 57, "unstrained_gap_eV": 0.09, "atoms": [{"element": "As", "neighbours_ang": "4 In at 2.645", "bader_charge_e": -0.84}, {"element": "In", "neighbours_ang": "4 As at 2.645", "bader_charge_e": 0.84}]}, "structure_r2SCAN": {"space_group": "P3m1 (156)", "cell_ang": [[4.32, 0.0, 0.0], [2.16, 3.741, 0.0], [0.0, 0.0, 49.394]], "atoms_ang": ["In 0.000 0.000 -0.008", "As 0.000 0.000 2.638", "In 4.320 2.494 3.518", "As 4.320 2.494 6.164", "In 2.160 1.247 7.045", "As 2.160 1.247 9.691", "In 0.000 0.000 10.571", "As 0.000 0.000 13.217", "In 4.320 2.494 14.098", "As 4.320 2.494 16.744", "In 2.160 1.247 17.624", "As 2.160 1.247 20.269", "In 0.000 0.000 21.155", "As 0.000 0.000 23.808", "In 2.160 1.247 24.694", "As 2.160 1.247 27.347", "In 0.000 0.000 28.228", "As 0.000 0.000 30.873", "In 4.320 2.494 31.753", "As 4.320 2.494 34.399", "In 2.160 1.247 35.280", "As 2.160 1.247 37.926", "In 0.000 0.000 38.806", "As 0.000 0.000 41.452", "In 4.320 2.494 42.333", "As 4.320 2.494 44.979", "In 2.160 1.247 45.859", "As 2.160 1.247 48.505"]}, "notes_on_the_results": {"doubts": ["In HSE06 the DFT code warned of gap_may_close. That is a numerical caution on a cell with little or no gap, and not a finding."]}, "run_times": ["r²SCAN relaxation of the perfect crystal, in the DFT code (2 atoms): 10 s on 8 vCPUs (AMD EPYC).", "r²SCAN relaxation of a fault, with single points of it and of the perfect crystal, in the DFT code (28 atoms): 194 s on 16 vCPUs (AMD EPYC).", "HSE06 single points on r²SCAN's structures, in the DFT code (28 atoms): 30 s on one H200.", "PBEsol search for the perfect crystal's volume, in the DFT code (2 atoms): 4 s on 8 vCPUs (AMD EPYC).", "PBEsol single points on r²SCAN's structures, in the DFT code (28 atoms): 75 s on 16 vCPUs (AMD EPYC).", "LDA search for the perfect crystal's volume, in the DFT code (2 atoms): 4 s on 8 vCPUs (AMD EPYC).", "LDA single points on r²SCAN's structures, in the DFT code (28 atoms): 72 s on 16 vCPUs (AMD EPYC).", "TASK single points on r²SCAN's structures, in the DFT code (28 atoms): 218 s on 16 vCPUs (AMD EPYC)."]}